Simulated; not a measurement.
{"formula": "Bi2Pd2O7", "space_group": "Fd-3m", "property": "large polarons", "method": {"name": "r²SCAN, by Fröhlich's model and Feynman's solution of it, from the band masses, the Born charges and the vibrations at Γ", "program": "dft", "known_error": "In our tests on six simple semiconductors and halides, the electrons' coupling lay within 20% of the value that follows from measurements in five (listed by Devreese, arXiv:cond-mat/0004497) and was half of it in CuCl (whose measured phonon we took from memory), and holes, edges of d or f bands and compounds of Pb, Bi or Po weren't tested."}, "notes": ["Spin–orbit coupling is left out. Where an edge is made of the levels of Bi, other than s levels, it can change that carrier's mass severalfold, and the other values change with the mass.", "Masses are in electron masses, at the polar phonons' energy from each band edge, and α is the Fröhlich coupling. The model leaves out short-range forces, which can trap a carrier whatever its α."], "caution": "Some of these results are doubtful; see the notes after them.", "structure": {"origin_choice": 2, "cell": {"a": 10.387}, "sites": [["Bi", "16c", 0, 0, 0], ["Pd", "16d", 0.5, 0.5, 0.5], ["O", "8a", 0.125, 0.125, 0.125], ["O", "48f", 0.4192, 0.125, 0.125]], "relaxed_in": "r²SCAN", "starting_structure": "a calculated one from the Alexandria database"}, "values": {"electron_frohlich_coupling": null, "electron_polaron_binding_meV": null, "electron_polaron_mass_m_e": null, "hole_frohlich_coupling": null, "hole_polaron_binding_meV": null, "hole_polaron_mass_m_e": null, "mean_longitudinal_polar_phonon_meV": null}, "ground_state": {"method": "r²SCAN", "program": "dft", "energy_above_hull_meV_per_atom": 27, "magnetic_order": "none"}, "notes_on_the_results": {"notes": ["A vibration at Γ is imaginary, at 47i cm⁻¹, so the crystal would distort. That vibration's kinetic energy is 44% O, 30% Pd and 26% Bi.", "ε∞ is 10.71. What follows is for the undistorted crystal, and leaves out any vibration that stays imaginary with the long wave's own field. By the others, 1/ε∞ − 1/ε₀, as a mean over directions, is 0.0575. The longitudinal polar modes that screen most lie between 25 and 74 meV. Of all this, only ε∞ counts as a value.", "Electrons, at Γ: the conductivity mass is 5.2, and α uses ⟨√m⟩² = 5.2, over 2 bands. Summed over the polar modes, α is 2.62, and with a mean phonon of 37 meV the length √(ħ/2mω) is 4.5 Å. The polaron is bound by 99.4 meV, and its mass is 8.8. The bands' mixing, which is left out, would make the polaron heavier. So heavy a carrier, with so short a length, may really be a small polaron, which this model doesn't describe. None of these numbers for the electrons counts as a value, since the crystal would distort.", "Holes, at Γ: the conductivity mass is 3.0, and α uses ⟨√m⟩² = 2.8, over 3 bands. Summed over the polar modes, α is 1.92, and with a mean phonon of 37 meV the length √(ħ/2mω) is 6.1 Å. The polaron is bound by 72.1 meV, and its mass is 4.3. The bands' mixing, which is left out, would make the polaron heavier. By direction and band, the masses run from about 1.5 to 5.2 or more, so one mass stands for them only roughly. None of these numbers for the holes counts as a value, since the crystal would distort.", "With so narrow a calculated gap, ε∞ and a light band's mass can be far off, and the polarons' values with them.", "The remaining notes are on the crystal's structure and ground state.", "In our tests on compounds of Rh, Ir, Pd, Pt or Au with oxygen or a halogen, so narrow a gap in r²SCAN was typically 45 to 65% narrower than HSE06's, which may itself be too wide."]}, "run_times": {"this_property": ["r²SCAN DFPT Γ-point phonons, permittivity and Born charges with their ground state (22 atoms, 5×5×5 k-mesh, further k-points of its own for the field's response): 2.2 min on 16 vCPUs (Intel Xeon).", "r²SCAN single point with band energies (22 atoms, 5×5×5 k-mesh, bands at 49 k-points): 8 s on 16 vCPUs (AMD EPYC).", "r²SCAN single point with band energies, 2 runs (22 atoms, 5×5×5 k-mesh, bands at 6 k-points): 11 s each on 4 vCPUs (Intel Xeon).", "Together these used 39 vCPU-minutes."]}}